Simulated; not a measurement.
{"formula": "Be3Al2Si6O18", "space_group": "P6/mcc", "property": "the elastic constants, and the bulk, shear and Young's moduli", "method": {"name": "small strains, starting from the crystal as relaxed in BLYP", "program": "our DFT code", "run_in": "BLYP", "as_run": ["Our DFT code strained the relaxed crystal, in BLYP."], "in_general": "The cell is strained slightly along each independent direction, its atoms are relaxed, and the elastic constants are read from the stresses, in the ground state's own method and magnetic order. The moduli are Hill's means for a dense polycrystal at 0 K. They say how a perfect crystal gives at first, and nothing of when it yields or breaks. Our DFT code, VASP or ABINIT gives the forces and stresses, and our own scripts fit the constants to them. Outside our DFT code they also relax the atoms, and they correct VASP's stress for its cutoff."}, "notes": ["Our DFT code strained the relaxed crystal, in BLYP."], "structure": {"cell": {"a": 9.347, "c": 9.295}, "sites": [["Be", "6f", 0.5, 0, 0.25], ["Al", "4c", "1/3", "2/3", 0.25], ["Si", "12l", 0.1147, 0.3864, 0], ["O", "12l", 0.0739, 0.765, 0], ["O", "24m", 0.1443, 0.4977, 0.1456]], "relaxed_in": "BLYP", "starting_structure": "a measured one from the Crystallography Open Database"}, "values": {"bulk_modulus_in_GPa": 165, "shear_modulus_in_GPa": 73, "Young's_modulus_in_GPa": 191}, "notes_on_the_results": {"notes": ["Elastic constants in GPa (atoms relaxed under strains of about 1%, x along a and y in the plane of a and b): C₁₁ = 283, C₁₂ = 116, C₁₃ = 107, C₃₃ = 261, C₄₄ = 60.7.", "A polycrystal, by Hill's mean: bulk modulus 165 GPa, shear modulus 73.2 GPa, Young's modulus 191 GPa, Poisson's ratio 0.31."]}, "run_times": {"this_calculation": ["Our DFT code, BLYP relaxation in a fixed cell for the elastic constants, 5 runs (58 atoms, 36 k-points): from 17 s (3 steps) to 88 s (6 steps) on 16 vCPUs, summing to 3.9 min."]}}